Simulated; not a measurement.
{"formula": "Cu2CoCl4", "space_group": "I-42m", "property": "magnetic ground state among collinear orders", "method": {"name": "r²SCAN+U (U = 2.3 eV on Co)", "program": "our DFT code", "known_error": "On oxides and halides with a U in our tests, it told rightly whether a magnet has a net moment or is an antiferromagnet in 158 of 184, missed measured ordered moments by 0.3 μB on average, and gave an order to 10 of 11 that really have none. Its competing phases and elements may have used any of our builds. Put on one zero, their energies agreed within 0.13 meV per atom in nine of ten, but about one magnetic run in fifty ended in another state."}, "notes": ["The moments are spins alone, and a site's is that within a sphere whose radius is about 0.4 of its atom's shortest bond.", "r²SCAN binds monovalent Cu in halides too weakly against divalent Cu and the metal, by 0.3 to 0.5 eV for each Cu atom in our tests against measurement. So it makes the real CuCl, CuBr and CuI unstable, and halides with less Cu too stable.", "In our tests on five chlorides and bromides, the gap in r²SCAN with a U was up to 1.5 eV too narrow."], "caution": "Some of these results are doubtful; see the notes after them.", "structure": {"cell": {"a": 5.371, "c": 10.448}, "sites": [["Cu", "4d", 0, 0.5, 0.25], ["Co", "2a", 0, 0, 0], ["Cl", "8i", 0.2484, 0.2484, 0.1239]], "relaxed_in": "r²SCAN+U (U = 2.3 eV on Co)", "starting_structure": "a calculated one, made by putting other elements into a structure from the Materials Project or the Crystallography Open Database and relaxing it with the learned potential PET-OMat"}, "values": {"magnetic_order": "antiferromagnetic", "kind_of_order_is_decided_in_this_method": true, "net_moment_μB_per_formula_unit": 0.0, "site_moments_μB": {"Co": [2.54, -2.54], "Cl": [0.04, -0.04]}, "list_of_orders": [{"order": "the ground state's order (spins opposed in half of the Co–Co pairs at 5.37 Å and half at 6.46 Å)", "energy_meV_per_magnetic_atom": -0.6}, {"order": "spins opposed in half of the Co–Co pairs at 5.37 Å and 1/4 at 6.46 Å", "energy_meV_per_magnetic_atom": -0.3}, {"order": "spins opposed in 3/4 of the Co–Co pairs at 5.37 Å and half at 6.46 Å", "energy_meV_per_magnetic_atom": -0.2}, {"order": "spins opposed in none of the Co–Co pairs at 5.37 Å and all at 6.46 Å", "energy_meV_per_magnetic_atom": 0.0}, {"order": "parallel spins", "energy_meV_per_magnetic_atom": 0}, {"order": "spins opposed in all of the Co–Co pairs at 5.37 Å and half at 6.46 Å", "energy_meV_per_magnetic_atom": 0.1}]}, "ground_state": {"method": "r²SCAN+U", "program": "our DFT code", "energy_above_hull_meV_per_atom": 33}, "repeats": [{"of": "relaxation and ground state", "report": ["VASP relaxed Cu₂CoCl₄ again in r²SCAN+U, from our DFT code's structure and magnetic order, with VASP's own PAW files. Our DFT code's values are in brackets.", "It has space group I-42m, with a = 5.362 Å (5.371 Å), c = 10.443 Å (10.448 Å), and no atom shifted by more than 0.007 Å within the cell.", "Formation energy: −0.760 eV per atom (−0.767).", "Volume: 21.45 Å³ per atom (21.53).", "Gap: 1.70 eV (1.60).", "Largest site moment: 2.57 μB (2.54).", "VASP's U acts within its atomic spheres, on other orbitals than our DFT code's, so the codes differ more than they would without a U. VASP's fitted energies for Co and Cl were matched to our DFT code's results, so the formation energies agree partly by construction.", "The repeat ended in the magnetic order that it was started in.", "VASP can't search for the lowest filling of the d orbitals, so it was started from the one that our DFT code found, and kept that. Started from free atoms instead, it finds the same filling."], "run_times": {"this_calculation": ["The learned potential PET-OMat, finite-difference Hessian to precondition DFT's relaxation (14 atoms): 7 s on 4 vCPUs (AMD EPYC).", "VASP, r²SCAN+U relaxation (14 atoms, 128 k-points, spin-polarised, 3 steps): 13 min on 32 vCPUs (AMD EPYC).", "VASP, r²SCAN+U single point (14 atoms, 128 k-points, spin-polarised): 14 min on 16 vCPUs (AMD EPYC).", "VASP, r²SCAN+U single point with band energies (14 atoms, 128 k-points, bands at 116 k-points, spin-polarised): 11 min on 32 vCPUs (Intel Xeon).", "Together these used 16 vCPU-hours."]}}], "notes_on_the_results": {"notes": ["By their coarse meshes of k-points, the list's energies can be several meV off.", "The lowest orders that were compared lie within 1 meV per magnetic atom of each other, so in this method the crystal would order only below about 10 K, if at all, unless other pairs of spins couple more strongly.", "Spins are opposed in half of the Co–Co pairs at 5.37 Å and in half at 6.46 Å. The spins form alternating (101) layers, 4.8 Å apart.", "This is the lowest state found from seven collinear starts. The list's distances and energies, per Co, are from rougher runs with fewer k-points, on the structure relaxed from parallel spins. With the full k-points, and relaxed only where that promised a gain, this state lies 0.5 meV per Co below parallel spins. Relaxing this order promised next to no gain, so its structure is the one to which the parallel start relaxed. The list leaves out the state without moments, which lies at +3304.", "The electrons with a U may settle in several states, and this is the lowest that a search found in this cell."]}}